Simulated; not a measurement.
{"formula": "LaRuH5", "space_group": "P2_1/m", "property": "Mössbauer parameters", "of": {"nucleus": "99Ru"}, "method": {"name": "r²SCAN", "program": "dft", "known_error": "In our tests its isomer shifts missed 11 measured ones by 0.06 mm/s on average, of a range of 1.9."}, "notes": ["The parameters are for atoms at rest. Velocities are for the γ ray of 89.4 keV. The coupling is eQVzz, for the excited level's tabulated quadrupole moment Q of +231 mb (Stone, IAEA, INDC(NDS)-0833, 2021).", "The isomer shift is against Ru metal, from the density at the nucleus by a straight line that is fitted to the measured shifts of 11 sites. Four of those are complex ions, which we calculated in salts of our own choice. We haven't compared this nucleus's calculated couplings with measured ones."], "values": {"sites": {"Ru": {"isomer_shift_mm_per_s": -0.34, "quadrupole_coupling_mm_per_s": -0.69, "Vzz_1e21_V_per_m2": -8.86, "asymmetry": 0.37, "Vzz_axis": "at 42° to its shortest bond (to H)"}}}, "structure": {"cell": {"a": 4.719, "b": 4.709, "c": 6.381, "beta": 110.76}, "sites": [["La", "2e", 0.1303, 0.25, 0.282], ["Ru", "2e", 0.3765, 0.25, 0.8303], ["H", "2e", 0.0046, 0.25, 0.6877], ["H", "4f", 0.2972, 0.5162, 0.009], ["H", "4f", 0.3692, -0.0008, 0.643]], "relaxed_in": "r²SCAN", "starting_structure": "a guess, made by putting other elements into another crystal's structure, and relaxing or resizing it with learned potentials"}, "ground_state": {"method": "r²SCAN", "program": "dft", "energy_above_hull_meV_per_atom": 0, "magnetic_order": "none"}, "notes_on_the_results": {"notes": ["By Löwdin's projections, Ru's d orbitals hold 7.40 electrons, and dxy + dx²−y² − (dxz + dyz)/2 − dz² is −0.24, with z along the axis of Vzz. These counts move charge from anions to cations, so they compare only between sites with like neighbours, and to about 0.03 electron. A positive imbalance makes Vzz more positive, but uneven p orbitals, which aren't counted, often outweigh it."]}, "run_times": {"this_property": ["r²SCAN single point with electric field gradients, 2 runs (14 atoms): 11 s (672 k-points) and 18 s (1,540 k-points) on 16 vCPUs (Intel Xeon).", "r²SCAN single point (14 atoms, 672 k-points): 38 s on 16 vCPUs (Intel Xeon).", "Together these used 18 vCPU-minutes."]}}